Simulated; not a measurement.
{"formula": "Sr2ScCrO6", "space_group": "C2/m", "property": "magnetocrystalline anisotropy and orbital moments", "method": {"name": "r²SCAN with spin–orbit coupling, by second variation with a local stand-in for r²SCAN's exchange–correlation kernel in the spins' response", "program": "dft", "known_error": "On insulators with first-row d³ or high-spin d⁵ ions in our tests, it missed the measured anisotropy by up to 0.35 meV per magnetic atom."}, "notes": ["The finest k-mesh has 1,568 points, with 137 empty bands and a smearing of 0.1 eV.", "An element's sites are numbered as they come in the structure.", "The remaining notes are on the crystal's structure and ground state.", "r²SCAN+U can choose the wrong magnetic order, or give one to a crystal that really has none.", "With a U, an order of the d orbitals can distort a crystal far more than it really does."], "caution": "Some of these results are doubtful; see the notes after them.", "structure": {"cell": {"a": 9.546, "b": 5.569, "c": 5.582, "beta": 125.64}, "sites": [["Sr", "4i", 0.2491, 0, 0.7481], ["Sc", "2a", 0, 0, 0], ["Cr", "2d", 0, 0.5, 0.5], ["O", "4i", 0.2668, 0, 0.2307], ["O", "8j", 0.018, 0.2607, 0.2799]], "relaxed_in": "r²SCAN+U (U = 1 eV on Cr)", "starting_structure": "a calculated one from the Alexandria database"}, "values": {"anisotropy_constant_MJ_per_m3": null}, "ground_state": {"method": "r²SCAN+U", "program": "dft", "energy_above_hull_meV_per_atom": 60, "magnetic_order": "ferromagnetic"}, "notes_on_the_results": {"notes": ["None of the figures below is given as a value, since r²SCAN loses the gap that the crystal has in its ground state.", "Spin–orbit coupling is added to the collinear state by second variation. In r²SCAN the spin moments within atomic spheres are Cr 0.93, O1 −0.05 μB. This calculation leaves out the U, so its moments and gap differ from the ground state's. The net spin moment gives μ₀M = 0.10 T.", "The easiest direction comes out as [0.12 0 1]. Spins along b cost 0.0113 meV per magnetic atom more, and along [1 0 0.73], the hardest, 0.0645. The barrier between the first two is K = 0.0150 MJ/m³, to within about 0.0014 from the k-points and their smearing.", "Orbital moments within atomic spheres, in second variation, with the spins along [0.12 0 1] and then along b, and positive where parallel to the atom's spin: Cr −0.032 and −0.030 μB.", "The remaining notes are on the crystal's structure and ground state.", "The crystal's relaxation began in space group Fm-3m with 10 atoms in the primitive cell, and didn't keep that symmetry.", "In our tests on oxides of tetravalent or pentavalent Cr, so narrow a gap in r²SCAN with a U was typically a quarter of HSE06's. So it may be several times too narrow, though the only one that we could set against measurement was too wide."]}, "run_times": {"this_property": ["r²SCAN single point with force-theorem magnetic anisotropy, 3 runs (20 atoms, spin-polarised): from 39 s (64 k-points) to 5.5 min (196 k-points, 1,568-point k-mesh for the non-self-consistent bands) on 16 vCPUs (AMD EPYC), summing to 7.5 min.", "pymatgen, Ewald sums of magnetic dipoles: 1 s on 4 vCPUs (Intel Xeon).", "Together these used 2.0 vCPU-hours."]}}